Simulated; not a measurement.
{"material": "amorphous Si₆₀B₄₀ at 2.215 g/cm³", "nominal_atomic_percent": {"B": 40.0, "Si": 60.0}, "how_its_cells_were_made": "Learned potentials (NEPs) cooled 6 melts of about 100 atoms (starting temperature 2300 to 2600 K) at 4.9 to 5.7 K/ps, at the stated density. Of several coolings of each, the amorphous one of lowest energy was annealed by the learned potential PET-MAD. The amorphous ones were 6 from NEP89. VASP, in r²SCAN+rVV10 without spin, then relaxed each glass's atoms at 0 K. Springs hindered gas molecules from forming while it was hot. The density is an input. So fast a quench leaves far more dangling bonds than a real film has, and the composition may really crystallise or unmix.", "cell": "Number 4 of 6. One cell's values scatter about the glass's.", "atoms_in_the_cell": {"B": 40, "Si": 60}, "structure": {"method": "A learned potential's quench, last relaxed in r²SCAN+rVV10 by our DFT code.", "cubic_cell_side_angstrom": 11.665, "positions_angstrom": {"B": [[4.05, 11.08, 4.82], [6.18, 3.67, 9.21], [7.71, 0.06, 7.0], [7.11, 11.59, 10.01], [5.01, 1.8, 11.31], [6.63, 7.21, 5.91], [4.62, 6.74, 10.98], [7.85, 9.96, 7.15], [7.64, 3.4, 10.24], [7.47, 0.29, 0.03], [6.53, 6.87, 4.03], [4.44, 8.51, 8.19], [5.89, 2.24, 8.13], [7.58, 2.73, 8.56], [8.88, 9.84, 2.67], [4.78, 2.62, 9.64], [4.93, 9.9, 3.71], [4.42, 6.94, 9.08], [6.01, 5.02, 3.89], [5.46, 10.22, 5.26], [8.45, 6.9, 3.64], [9.81, 10.01, 4.39], [7.13, 0.94, 8.37], [9.4, 6.65, 5.13], [6.29, 4.31, 5.51], [7.47, 5.55, 3.14], [8.08, 9.88, 4.18], [8.62, 9.32, 5.67], [5.89, 7.01, 9.89], [5.81, 0.14, 11.32], [7.12, 10.57, 5.69], [5.81, 3.35, 10.9], [8.24, 6.39, 6.48], [8.05, 7.72, 5.15], [8.09, 4.66, 5.91], [6.29, 1.28, 0.89], [6.59, 10.66, 3.95], [7.54, 4.1, 4.25], [6.7, 5.62, 6.64], [5.56, 5.95, 5.36]], "Si": [[8.12, 9.99, 9.26], [10.56, 8.29, 5.44], [11.25, 4.57, 11.32], [6.21, 0.84, 2.95], [9.24, 7.92, 2.11], [3.99, 10.14, 9.27], [2.99, 5.82, 10.0], [2.43, 10.25, 5.6], [7.96, 2.15, 3.75], [3.18, 2.72, 2.89], [11.37, 4.86, 2.33], [11.47, 1.25, 2.95], [5.85, 5.5, 8.44], [0.72, 6.52, 10.37], [5.95, 8.88, 6.81], [1.77, 10.53, 9.78], [9.36, 5.07, 3.86], [11.25, 3.9, 7.65], [9.07, 4.94, 10.3], [0.18, 10.96, 8.12], [3.54, 6.12, 5.82], [10.61, 0.17, 4.86], [10.22, 10.36, 10.9], [9.45, 1.68, 1.9], [11.33, 6.41, 8.27], [0.51, 2.92, 9.72], [5.13, 2.78, 6.25], [3.14, 6.47, 3.55], [5.02, 7.97, 3.07], [3.32, 1.73, 0.75], [11.2, 9.06, 3.02], [3.09, 3.92, 6.81], [7.33, 5.19, 1.2], [7.74, 2.8, 0.59], [1.02, 11.01, 2.26], [0.89, 0.34, 6.17], [4.41, 10.34, 11.59], [7.73, 7.78, 9.92], [8.8, 1.32, 5.8], [4.42, 4.7, 2.59], [2.84, 9.99, 3.32], [10.8, 0.72, 9.72], [5.2, 0.55, 9.31], [5.2, 5.0, 0.3], [4.45, 1.34, 4.41], [1.11, 2.87, 6.03], [2.93, 3.53, 9.2], [9.01, 6.52, 8.4], [2.21, 11.45, 0.26], [8.63, 6.8, 0.15], [0.44, 8.47, 7.27], [2.02, 8.43, 1.32], [0.62, 8.85, 11.05], [0.96, 3.16, 3.59], [8.5, 1.47, 9.94], [8.97, 3.29, 7.11], [8.97, 11.15, 1.13], [4.3, 8.12, 0.76], [0.94, 6.95, 2.79], [2.84, 8.25, 6.84]]}}, "density": {"method": "It's an input.", "g_per_cm3": 2.21}, "pressure": {"method": "The static pressure at that density, in r²SCAN+rVV10 by our DFT code.", "known_error": "It was within 1.5 GPa of VASP's in 19 films. It depends on the quench, and isn't a prediction of a deposited film's stress.", "gpa": -5.0}, "thermal_conductivity": {"method": "Calculated by the harmonic theory of Allen and Feldman, in r²SCAN+rVV10 without spin, by our plane-wave PAW DFT code. That relaxed the cell's atoms again at its volume, to 0.003 eV/Å, and found its force constants by perturbation theory, at 500 eV and the k-point (¼, ¼, ¼). They were interpolated to 4×4×4 wavevectors. The long-ranged forces of the Born charges are left out in this cell, where the filled and empty levels at that k-point, which may be a defect's, lie within 0.5 eV, and the levels there are smeared by 0.05 eV. A mode's diffusivity sums its couplings to the others by the heat flux, and we gave that sum's delta function a Gaussian's standard deviation of 1.3 meV, which is four spacings of the lower half of the modes. The modes have Bose–Einstein statistics, and the structure is frozen at every temperature. Anharmonicity, the long free paths of sound waves, any electrons' heat and a film's interfaces are left out.", "known_error": "It failed its check, and can read far too low. For 17 films of silicon nitride, silicon and carbon at room temperature, it gave a median 0.7 of the measured value, and 0.4 to 1.0 for eight in ten. It told them apart no better than one constant does. Hydrogenated silicon came out at a third of the measured value, and a bulk diamond-like carbon at under a tenth. Three carbon films read 0.8 to 1.5 at room temperature, and 0.4 to 0.9 at 100 K.", "cautions": ["Some of these results are doubtful; see the notes after them."], "at_300_k_w_per_m_k": 0.713, "along_x_y_and_z_at_300_k_w_per_m_k": [0.666, 0.757, 0.716], "by_temperature_w_per_m_k": {"100 K": 0.403, "150 K": 0.546, "200 K": 0.63, "250 K": 0.681, "300 K": 0.713, "400 K": 0.75, "500 K": 0.768, "600 K": 0.779}, "notes_on_the_results": {"cautions": ["In this cell, halving or doubling the Gaussian changes the value at 300 K by 10%.", "In this cell, halving or doubling the Gaussian changes the value at 100 K by 19%."]}}, "run_times": ["r²SCAN+rVV10 relaxation, perturbation theory and Allen–Feldman sums in our DFT code (100 atoms): 528 s on 16 vCPUs (AMD EPYC)."]}